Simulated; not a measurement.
{"film": "hydrogenated amorphous silicon carbonitride (SiCN:H) with 21% H", "guest": "Co", "method": "Plane-wave PAW DFT in our DFT code, at Γ, in fixed periodic cells with one added atom of the guest. Many starts were proposed by a learned potential, and r²SCAN found every structure here, with a cutoff of 330 eV, coarse grids and a held total spin. Energies are single points at those structures, with a free spin and the program's search for lower electronic states, in r²SCAN, r²SCAN+rVV10 and PBEsol at 570 eV, and in HSE06 and DD-PBE0 at 510 eV. (The cutoffs are smooth, and the program's warnings quote their upper ends, 10% higher.) Another method may prefer another site, spin or path than r²SCAN's. DD-PBE0 is PBE0 with 1/ε∞ of exact exchange, here 0.23. A full shell with a wide gap was tested for a magnetic state only in r²SCAN. There is no spin–orbit coupling, and no thermal or zero-point term. A cell's highest filled and lowest empty Kohn–Sham levels are given where they lie at the guest, shifted for its images, which can put them outside the gap.", "cells": "The film is modelled by 5 periodic cells, with no surface, which were chosen from 12 for a low energy and a wide gap. Each was built from chosen groups, with no dangling bond, by Wooten, Winer and Weaire's bond switching on our own rough springs, at a chosen 2.35 g/cm³, so its chemistry is assumed, and a deposited film has more defects. The learned potential PET-MAD-S 1.6 then relaxed each, with or without a brief anneal, and kept whichever of 60 or more local disturbances lowered it, and r²SCAN+rVV10 relaxed it to zero stress. This record uses 2 of them. Once relaxed, the first has one twofold N.", "check_against_measurements": "We found no measured energy of solution or charge level to check these against. Ten ions' bonds in silica, two silicate glasses and As₂Se₃ were a mean of 3.7% from those in X-ray absorption, and mostly too long, which missed our mark of 3%. The measured ions have compensating charges nearby, which these lack, and six are in a glass of another composition.", "known_errors": "Cells scatter by a median 0.14 eV, and in 10 trials another seed's first search moved the stablest energy by a mean of 0.15 eV (each about 6% of a typical one), and at worst by 0.65 eV. In cells four times as large, 9 energies at charge +1 moved by a mean of 0.02 eV (about 1%), 16 at +2 by 0.10 eV (2%), and 10 at higher charges by 0.25 eV (5%), and at worst by 0.53 eV. About a tenth of charged sites have a potential that is centred away from the guest, and can be further off. VASP's r²SCAN, at the same structures, differed from 21 energies of solution by a mean of 0.04 eV (1.5%). A search twice as hard found a site over 0.1 eV lower for 16 of 81 charges, and ended that much higher for 3. Real films have rarer and deeper sites, and other defects, than a few small cells do, and their density may differ.", "film_alone": {"atoms_in_a_cell": {"Si": 46, "N": 32, "C": 26, "H": 28}, "density_g_per_cm3": 2.51, "r²SCAN_permittivity_at_Γ_as_a_median_of_three_cells": {"static": 7.48, "optical": 4.29}, "gap_at_Γ_eV": {"r²SCAN": 3.16, "r²SCAN+rVV10": 3.14, "PBEsol": 2.68, "HSE06": 3.91, "DD-PBE0": 4.5}, "flaws_summed_over_these_cells": {"N with 2 bonds": 1, "C with 5 bonds": 1, "Si with 5 bonds": 1, "N with 4 bonds": 1}}, "definitions": "An energy of solution is that of moving one atom from its own crystal (ferromagnetic hcp Co, relaxed in each semilocal method on a dense mesh), or from the vacuum, to the lowest site found in a cell. Any electrons go to or from the middle of that method's gap. A real contact sets another Fermi level, and each eV higher adds the charge × 1 eV, so a negative energy needn't mean that the metal dissolves. A charge is the whole cell's, and needn't be the guest's oxidation state. Its images are corrected by Kumagai and Oba's scheme. Charges from −1 to +3 were tried. A learned potential relaxed over 100 starts in a cell, in its voids and its bonds, and at each charge r²SCAN relaxed the lowest few and some others. The guest replaces no atom, so a slow reaction with the film could end lower. A charge has values only if r²SCAN leaves no loose electron, hole or spin in the film in at least half of the cells, though the film's own bonds may take up or give a pair of electrons. A level under 0 or over the gap lies in a band. Two of the film's atoms count as bonded up to 0.33 Å over their covalent radii's sum, unless both are Si, Ge, B or P and they share two or more N, O or C neighbours. A bond is listed as broken or made only if their distance also changes by over 0.5 Å, and a metal's contacts with metals, Si or Ge aren't listed.", "stablest_charge_at_mid-gap": {"r²SCAN": "0", "r²SCAN+rVV10": "0", "PBEsol": "0", "HSE06": "0"}, "its_mean_energy_of_solution_eV": {"from_its_crystal": {"r²SCAN+rVV10": 0.79, "PBEsol": 1.0}, "from_the_free_atom": {"r²SCAN": -3.82, "r²SCAN+rVV10": -4.11, "PBEsol": -4.82, "HSE06": -2.65, "DD-PBE0": -2.77}}, "references'_moments_μB": {"the_free_atom": 3.0, "an_atom_of_its_crystal": {"r²SCAN": 1.8, "r²SCAN+rVV10": 1.7, "PBEsol": 1.6}}, "mean_charge_levels_over_the_valence_edge_eV": {"r²SCAN": {"+3/+2": -0.46, "+2/+1": 0.06, "0/−1": 1.76}, "r²SCAN+rVV10": {"+3/+2": -0.48, "+2/+1": 0.07, "+1/0": 1.53, "0/−1": 1.76}, "PBEsol": {"+3/+1": -0.17, "+1/0": 1.2, "0/−1": 1.55}, "HSE06": {"+3/+2": -0.14, "+2/+1": 0.74, "+1/0": 1.94, "0/−1": 2.36}, "DD-PBE0": {"+3/+2": 0.18, "+2/+1": 1.01, "+1/0": 2.25, "0/−1": 2.64}}, "methods_agree_on": {"the_stablest_charge": false, "the_sign_from_its_crystal": true, "the_sign_from_the_free_atom": true}, "by_charge": {"−1": {"mean_from_the_free_atom_eV": {"r²SCAN+rVV10": -3.91, "PBEsol": -4.61, "HSE06": -2.24, "DD-PBE0": -2.38}, "r²SCAN_lowest_sites": {"cell 1": {"charge_correction_in_that_eV": 0.18, "film's_bonds_changed": {"broken": {"Si–N": 1, "Si–H": 1, "Si–C": 2}, "made": {"Si–N": 2, "Si–H": 1}}, "neighbours_Å": "H 1.68, N 1.94, N 2.00, Si 2.09, Si 2.20, N 2.38", "guest's_Bader_charge_e": -0.17, "cell's_moment_μB": 0, "highest_filled_level": {"over_the_film's_valence_edge_eV": 1.34, "share_on_the_guest": 0.62}}, "cell 2": {"from_its_crystal_eV": 0.48, "charge_correction_in_that_eV": 0.22, "film's_bonds_changed": {"broken": {"Si–N": 1, "Si–C": 1}}, "neighbours_Å": "H 1.70, C 2.15, Si 2.24, Si 2.27", "guest's_Bader_charge_e": 0.23, "cell's_moment_μB": 2.0, "guest's_Hirshfeld_moment_μB": 1.61, "highest_filled_level": {"over_the_film's_valence_edge_eV": 1.53, "share_on_the_guest": 0.21}, "lowest_empty_level": {"over_the_film's_valence_edge_eV": 2.76, "share_on_the_guest": 0.45}, "atoms_within_3.6_Å_of_the_guest_xyz": "H -1.04 0.95 -0.94; C 1.65 -0.92 1.02; Si -1.26 -1.05 1.53; Si 2.16 -0.34 -0.59; H 0.18 0.67 2.58; Si -0.94 0.65 -2.46; H -2.08 1.56 0.95; N 0.01 -2.81 -0.43; Si 0.85 -2.59 1.11; N 0.74 0.86 -2.85; N -0.85 -1.03 -2.83; N 2.03 -1.58 -1.78; H -3.16 0.97 -0.30; H 1.34 2.41 1.87; H -0.39 2.46 2.29; N -2.58 -2.12 0.78; Si 1.00 -1.03 -3.12; Si 2.10 -0.34 2.73; C -0.37 -2.51 2.41; C -3.01 1.76 0.42; N 0.86 0.67 3.34; C 3.34 1.07 -0.76"}}}, "0": {"mean_from_the_free_atom_eV": {"r²SCAN": -3.82, "r²SCAN+rVV10": -4.11, "PBEsol": -4.82, "HSE06": -2.65, "DD-PBE0": -2.77}, "r²SCAN_lowest_sites": {"cell 1": {"film's_bonds_changed": {"broken": {"Si–N": 1, "Si–H": 1, "Si–C": 2}, "made": {"Si–N": 2, "Si–H": 1}}, "neighbours_Å": "H 1.71, N 1.96, N 2.03, Si 2.10, N 2.17, Si 2.48", "guest's_Bader_charge_e": 0.2, "cell's_moment_μB": 1.0, "guest's_Hirshfeld_moment_μB": 1.07, "highest_filled_level": {"over_the_film's_valence_edge_eV": 0.48, "share_on_the_guest": 0.57}, "lowest_empty_level": {"over_the_film's_valence_edge_eV": 2.44, "share_on_the_guest": 0.61}}, "cell 2": {"from_its_crystal_eV": 0.26, "film's_bonds_changed": {"broken": {"Si–N": 2, "Si–C": 1}}, "guest's_Bader_charge_e": 0.29, "cell's_moment_μB": 1.0, "guest's_Hirshfeld_moment_μB": 1.27, "highest_filled_level": {"over_the_film's_valence_edge_eV": 0.6, "share_on_the_guest": 0.43}, "lowest_empty_level": {"over_the_film's_valence_edge_eV": 1.89, "share_on_the_guest": 0.26}}}}, "+1": {"mean_from_the_free_atom_eV": {"r²SCAN": -3.74, "r²SCAN+rVV10": -4.07, "PBEsol": -4.69, "HSE06": -2.64, "DD-PBE0": -2.77}, "r²SCAN_lowest_sites": {"cell 1": {"charge_correction_in_that_eV": 0.21, "film's_bonds_changed": {"broken": {"Si–N": 2, "Si–C": 4}, "made": {"Si–N": 3, "Si–C": 2, "Si–Si": 1}}, "guest's_Bader_charge_e": 0.67, "cell's_moment_μB": 2.0, "guest's_Hirshfeld_moment_μB": 1.95, "highest_filled_level": {"over_the_film's_valence_edge_eV": -0.25, "share_on_the_guest": 0.69}, "lowest_empty_level": {"over_the_film's_valence_edge_eV": 1.74, "share_on_the_guest": 0.6}, "atoms_within_3.6_Å_of_the_guest_xyz": "C -1.34 0.27 -1.56; N -1.04 0.06 2.02; N 1.73 1.40 0.65; N 1.42 -1.32 1.33; Si -0.16 -1.47 1.91; Si -1.63 -2.07 0.16; N 1.39 1.01 -2.04; Si -0.29 1.66 -2.11; H 1.37 2.22 1.14; Si 2.27 0.17 1.81; Si -1.26 -1.26 -2.58; Si -2.83 0.21 1.42; Si 2.35 2.01 -0.96; N -3.06 -1.18 0.36; Si -0.14 1.07 3.13; N 0.37 -1.70 -2.83; N -1.10 -2.77 1.61; N -3.09 1.51 0.30; N -0.80 3.16 -1.15; N 1.54 -3.04 -0.67; Si -2.95 1.17 -1.48; Si 1.58 -0.49 -3.09; C -1.46 -2.86 -1.43"}, "cell 2": {"from_its_crystal_eV": 0.84, "charge_correction_in_that_eV": 0.19, "film's_bonds_changed": {"broken": {"Si–N": 2, "Si–C": 1}}, "neighbours_Å": "H 1.71, N 1.96, N 1.96, Si 2.25, C 2.29, Si 2.43", "guest's_Bader_charge_e": 0.37, "cell's_moment_μB": 0, "lowest_empty_level": {"over_the_film's_valence_edge_eV": 1.36, "share_on_the_guest": 0.45}}}}, "+2": {"mean_from_the_free_atom_eV": {"r²SCAN+rVV10": -2.57, "PBEsol": -3.14, "HSE06": -1.43, "DD-PBE0": -1.52}, "r²SCAN_lowest_sites": {"cell 1": {"charge_correction_in_that_eV": 0.71, "film's_bonds_changed": {"broken": {"Si–N": 2, "Si–C": 4}, "made": {"Si–N": 3, "Si–Si": 1, "Si–C": 2}}, "neighbours_Å": "C 2.09, N 2.17, N 2.20, N 2.31, Si 2.59", "guest's_Bader_charge_e": 1.02, "cell's_moment_μB": 3.0, "guest's_Hirshfeld_moment_μB": 2.46, "lowest_empty_level": {"over_the_film's_valence_edge_eV": 0.41, "share_on_the_guest": 0.75}}, "cell 2": {"from_its_crystal_eV": 2.59, "charge_correction_in_that_eV": 0.72, "film's_bonds_changed": {"broken": {"Si–C": 4, "Si–N": 2}, "made": {"Si–C": 1, "C–C": 1}}, "neighbours_Å": "H 1.59, N 1.96, N 1.97, Si 2.19, Si 2.31, Si 2.86", "guest's_Bader_charge_e": 0.21, "cell's_moment_μB": 1.0, "guest's_Hirshfeld_moment_μB": 0.8, "highest_filled_level": {"over_the_film's_valence_edge_eV": -0.5, "share_on_the_guest": 0.24}, "lowest_empty_level": {"over_the_film's_valence_edge_eV": 0.97, "share_on_the_guest": 0.4}, "atoms_within_3.6_Å_of_the_guest_xyz": "H -0.24 1.55 -0.24; N -0.82 -0.37 -1.74; N 0.42 -1.91 0.26; Si -1.42 0.22 1.66; Si -0.41 1.27 -1.86; Si 0.91 -1.18 1.77; Si 2.83 0.36 0.20; N 1.31 1.26 -2.28; C 2.31 -0.11 1.81; N -2.12 -1.47 1.44; Si -1.22 -2.66 0.46; N 2.67 -0.91 -0.92; H -2.43 1.89 0.19; Si 1.75 -2.40 -0.83; Si -0.73 -1.98 -2.36; Si 1.95 -0.44 -2.46; H -1.40 2.51 1.46; C -2.28 1.89 1.27"}}}, "+3": {"mean_from_the_free_atom_eV": {"r²SCAN": -0.19, "r²SCAN+rVV10": -0.52, "PBEsol": -1.66, "HSE06": 0.66, "DD-PBE0": 0.54}, "r²SCAN_lowest_sites": {"cell 1": {"charge_correction_in_that_eV": 1.92, "film's_bonds_changed": {"broken": {"Si–C": 2}, "made": {"Si–C": 1, "Si–N": 2}}, "guest's_Bader_charge_e": 0.95, "cell's_moment_μB": 2.0, "guest's_Hirshfeld_moment_μB": 1.67, "highest_filled_level": {"over_the_film's_valence_edge_eV": -1.47, "share_on_the_guest": 0.26}, "lowest_empty_level": {"over_the_film's_valence_edge_eV": -0.35, "share_on_the_guest": 0.33}, "atoms_within_3.6_Å_of_the_guest_xyz": "H -0.56 -1.37 0.59; C -1.73 0.34 0.75; N 0.85 1.64 -0.61; N 1.62 -0.09 1.25; N -0.11 -0.86 -2.03; Si -0.15 -2.13 -0.78; H -1.56 1.28 1.29; H -2.15 -0.42 1.40; Si 2.64 -1.03 0.00; Si -0.40 2.50 -1.41; Si 1.89 1.91 1.25; Si -2.83 0.62 -0.76; Si 1.53 -1.33 -2.37; C 1.64 -2.55 -0.81; C 2.75 -0.08 -1.71; Si 2.45 1.77 -1.29; C -2.19 2.04 -1.77; Si 1.65 0.00 3.11; N -0.89 3.42 -0.09; Si -1.44 -0.71 -3.20"}, "cell 2": {"from_its_crystal_eV": 4.25, "charge_correction_in_that_eV": 1.63, "film's_bonds_changed": {"broken": {"Si–C": 4, "Si–N": 2}, "made": {"Si–C": 1, "C–C": 1}}, "neighbours_Å": "H 1.61, N 1.92, N 1.98, Si 2.25, Si 2.38, C 2.50, Si 2.57", "guest's_Bader_charge_e": 0.27, "cell's_moment_μB": 0, "lowest_empty_level": {"over_the_film's_valence_edge_eV": 0.21, "share_on_the_guest": 0.43}}}}}, "doubts": ["Some of these results are doubtful; see the notes after them."], "notes_on_the_results": {"doubts": ["At charge −1 in cell 1, the guest binds to or undoes a flaw of the cell's own (C with 5 bonds, N with 2 bonds), which may hold some of the charge, and may be rarer in a real film.", "At charge −1 in cell 1, the film ends 2.57 eV lower in r²SCAN once the guest is taken out again, and that gain isn't counted.", "At charge −1 in cell 2, the guest binds to or undoes a flaw of the cell's own (N with 4 bonds), which may hold some of the charge, and may be rarer in a real film.", "At charge −1, the cells' sites rank quite differently in PBEsol than in r²SCAN, so the mean there is probably too high, and its levels unsure.", "At charge 0 in cell 1, the guest binds to or undoes a flaw of the cell's own (C with 5 bonds, N with 2 bonds), which may hold some of the charge, and may be rarer in a real film.", "At charge 0 in cell 1, the film ends 2.57 eV lower in r²SCAN once the guest is taken out again, and that gain isn't counted.", "At charge 0 in cell 2, the guest binds to or undoes a flaw of the cell's own (N with 4 bonds, Si with 5 bonds), which may hold some of the charge, and may be rarer in a real film.", "At charge +1 in cell 1, the guest binds to or undoes a flaw of the cell's own (C with 5 bonds, N with 2 bonds), which may hold some of the charge, and may be rarer in a real film.", "At charge +1 in cell 1, the film ends 1.39 eV lower in r²SCAN once the guest is taken out again, and that gain isn't counted.", "At charge +1 in cell 2, the guest binds to or undoes a flaw of the cell's own (N with 4 bonds, Si with 5 bonds), which may hold some of the charge, and may be rarer in a real film.", "At charge +1, the cells' sites rank quite differently in PBEsol than in r²SCAN, so the mean there is probably too high, and its levels unsure.", "At charge +2 in cell 1, the guest binds to or undoes a flaw of the cell's own (C with 5 bonds, N with 2 bonds), which may hold some of the charge, and may be rarer in a real film.", "At charge +2 in cell 1, the film ends 1.39 eV lower in r²SCAN once the guest is taken out again, and that gain isn't counted.", "At charge +2 in cell 2, the guest binds to or undoes a flaw of the cell's own (N with 4 bonds, Si with 5 bonds), which may hold some of the charge, and may be rarer in a real film.", "At charge +2, the cells' sites rank quite differently in PBEsol than in r²SCAN, so the mean there is probably too high, and its levels unsure.", "At charge +3 in cell 1, the state in PBEsol has a moment of about 0 μB, but the structure was found with 2.", "At charge +3 in cell 1, the guest binds to or undoes a flaw of the cell's own (N with 2 bonds), which may hold some of the charge, and may be rarer in a real film.", "At charge +3 in cell 1, a site that was lower only by the film's own settling was passed over.", "At charge +3 in cell 1, the film ends 0.92 eV lower in r²SCAN once the guest is taken out again, and that gain isn't counted.", "At charge +3 in cell 2, the guest binds to or undoes a flaw of the cell's own (N with 4 bonds, Si with 5 bonds), which may hold some of the charge, and may be rarer in a real film."]}, "run_times": ["the guest's starting places, by geometry alone, 2 runs: 15 s each on 4 vCPUs (AMD EPYC).", "relaxations with a learned potential, and not DFT, 20 runs (133 atoms): 7 to 28 s each on one shared H100.", "relaxations at each charge, in r²SCAN at the searches' cutoff, in our DFT code, 2 runs (133 atoms): 3,641 to 4,769 s each on 16 vCPUs (Intel Xeon 6975P-C).", "relaxations at each charge, in r²SCAN at the searches' cutoff, in our DFT code (133 atoms): 4,872 s on 4 vCPUs (AMD EPYC 9755).", "single points in r²SCAN, then r²SCAN+rVV10, then PBEsol, with the search for lower states, in our DFT code, 12 runs (132 to 133 atoms): 62 to 643 s each on 8 vCPUs (AMD EPYC, AMD EPYC 9755, Intel Xeon).", "single points in HSE06, then DD-PBE0, with the search for lower states, in our DFT code, 2 runs (132 atoms): 12 s each on one H200.", "relaxations of the film with the guest taken out, in r²SCAN at the searches' cutoff, in our DFT code, 8 runs (132 atoms): 55 to 435 s each on 4 vCPUs (AMD EPYC, AMD EPYC 9755).", "single points in r²SCAN, with the search for lower states, in our DFT code, 8 runs (132 atoms): 41 to 250 s each on 8 vCPUs (AMD EPYC 9755).", "single points in HSE06, then DD-PBE0, with the search for lower states, in our DFT code, 10 runs (133 atoms): 29 to 51 s each on one H100.", "the free atom in r²SCAN, in our DFT code (1 atoms): 367 s on 8 vCPUs (AMD EPYC).", "the free atom in r²SCAN+rVV10, in our DFT code (1 atoms): 169 s on 8 vCPUs (AMD EPYC).", "the free atom in PBEsol, in our DFT code (1 atoms): 37 s on 8 vCPUs (AMD EPYC).", "the free atom in HSE06, in our DFT code (1 atoms): 197 s on 8 vCPUs (AMD EPYC).", "the free atom in DD-PBE0, in our DFT code (1 atoms): 124 s on 8 vCPUs (AMD EPYC).", "the guest's own crystal, relaxed in r²SCAN, in our DFT code (2 atoms): 24 s on 8 vCPUs (AMD EPYC).", "the guest's own crystal, relaxed in r²SCAN+rVV10, in our DFT code (2 atoms): 17 s on 8 vCPUs (AMD EPYC).", "the guest's own crystal, relaxed in PBEsol, in our DFT code (2 atoms): 10 s on 8 vCPUs (AMD EPYC)."]}